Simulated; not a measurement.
{"formula": "Ag3PdSc3O8", "space_group": "C2/m", "property": "relaxed structure and formation energy", "method": {"name": "r²SCAN", "program": "dft", "known_error": "On oxides and halides in our tests, it missed measured formation enthalpies by 0.07 eV per atom and volumes by 1% on average. Its competing phases and elements may have used any of our builds. Put on one zero, their energies agreed within 0.13 meV per atom in nine of ten, but about one magnetic run in fifty ended in another state."}, "notes": ["The hull is built from a list of measured and predicted phases of these elements, in the same method. Most of those were relaxed by a learned potential and then loosely by DFT, which in a few left the potential's cell as it was.", "In our tests the cohesive energies of 22 transition metals missed by 0.4 eV per atom on average, and a compound carries its elements' errors in proportion.", "A label such as Ag1 counts that element's sites, in the structure's order.", "Our list of phases has no other structure of this formula, so none was compared.", "r²SCAN puts Cu's and Ag's filled d levels too high, so such a compound's gap is typically 0.8 to 1.5 eV too narrow, and can close."], "values": {"formation_energy_eV_per_atom": -2.032, "energy_above_hull_meV_per_atom": 70, "cohesive_energy_eV_per_atom": 5.2, "band_gap_eV": 1.25, "gap_is_direct": false, "least_direct_gap_eV": 1.38, "density_g_per_cm3": 5.4, "volume_Å3_per_atom": 14.22, "magnetic_order": "none", "dimensions_of_bonding": 3, "is_polar": false, "nearest_neighbours_Å": {"Pd–O": 2.03, "Ag–O": 2.07, "Sc–O": 2.07}, "neighbours": {"Ag1 and Ag2": "2 O at 2.07 to 2.10 Å (180° apart) and 4 Ag at 3.14 to 3.16 Å", "Pd": "6 O (2 at 2.03 and 4 at 2.04 Å) [PdO₆ octahedron, angles 83 to 97°]", "Sc1 and Sc2": "6 O at 2.07 to 2.14 Å [ScO₆ octahedron, angles 79 to 101°]", "O1": "3 Sc (1 at 2.07 and 2 at 2.10 Å) and 1 Ag at 2.10 Å", "O2": "1 Pd at 2.03 Å and 2 Sc at 2.09 Å", "O3": "1 Pd at 2.04 Å, 1 Ag at 2.07 Å and 2 Sc at 2.12 and 2.14 Å"}, "shortest_distances_of_other_pairs_Å": {"Pd–Sc": 3.14, "Sc–Sc": 3.14, "Ag–Pd": 3.53, "Ag–Sc": 3.53}, "lowest_mixture_of_other_formulas": [{"formula": "AgScO2", "space_group": "P6_3/mmc", "share_of_atoms": 0.693, "formation_energy_eV_per_atom": -2.498, "structure_is_from": "the Materials Project"}, {"formula": "Pd2Sc2O7", "space_group": "Fd-3m", "share_of_atoms": 0.147, "formation_energy_eV_per_atom": -2.055, "structure_is_from": "Alexandria"}, {"formula": "AgPd3O6", "space_group": "Cmmm", "share_of_atoms": 0.133, "formation_energy_eV_per_atom": -0.489, "structure_is_from": "OQMD"}, {"formula": "AgO", "space_group": "P2_1/c", "share_of_atoms": 0.027, "formation_energy_eV_per_atom": -0.156, "structure_is_from": "the Materials Project"}], "energy_above_that_mixture_meV_per_atom": 70}, "structure": {"cell": {"a": 10.95, "b": 6.285, "c": 7.523, "beta": 124.53}, "sites": [["Ag", "2a", 0, 0, 0], ["Ag", "4e", 0.25, 0.25, 0], ["Pd", "2d", 0, 0.5, 0.5], ["Sc", "2c", 0, 0, 0.5], ["Sc", "4f", 0.25, 0.25, 0.5], ["O", "4i", 0.0998, 0, 0.3344], ["O", "4i", 0.4004, 0, 0.6601], ["O", "8j", 0.1451, 0.2582, 0.6685]], "relaxed_in": "r²SCAN", "before_relaxation": {"source": "a calculated one from the Alexandria database", "space_group": "C2/m", "cell": {"a": 11.085, "b": 6.361, "c": 7.578, "beta": 124.09}, "sites": [["Ag", "2a", 0, 0, 0], ["Ag", "4e", 0.25, 0.25, 0], ["Pd", "2d", 0, 0.5, 0.5], ["Sc", "2c", 0, 0, 0.5], ["Sc", "4f", 0.25, 0.25, 0.5], ["O", "4i", 0.1009, 0, 0.3352], ["O", "4i", 0.3973, 0, 0.6584], ["O", "8j", 0.1444, 0.2565, 0.6682]]}}, "notes_on_the_results": {"notes": ["DFT reaches this structure both by itself and after a learned potential has taken the relaxation's first steps. No distortion of lower symmetry was looked for, except any that an order of spins or orbitals brings, so the crystal may be unstable against one.", "Through its 6 O, Pd shares edges with 6 Sc. Through its 6 O, each Sc shares edges with 2 Pd and 4 Sc. That count leaves out Ag.", "The formation energy is relative to fcc Ag, fcc Pd (ferromagnetic in r²SCAN, unlike the real metal; the moments lower that metal by about 10 meV per Pd atom), hcp Sc (ferromagnetic in r²SCAN, unlike the real metal; the moments lower that metal by about 40 meV per Sc atom) and O₂ molecules.", "No moments survive from a start with parallel spins.", "The band gap is indirect, from the zone-boundary point k = (0, 0, 0.5) to the zone-boundary point k = (0.5, 0.5, 0). The least direct gap lies at the zone-boundary point k = (0.5, 0.5, 0). Here k is in the reciprocal axes of the conventional cell."]}, "run_times": {"relaxation_and_ground_state": ["The learned potential PET-MAD, first guess at the structure, which DFT may not use (15 atoms): 19 s on 4 vCPUs (AMD EPYC).", "r²SCAN single point, 3 runs (15 atoms): from 13 s (45 k-points, spin-polarised) to 18 s (180 k-points) on 4 vCPUs (AMD EPYC), summing to 44 s.", "r²SCAN relaxation, 2 runs (15 atoms, 45 k-points): 7 s (2 steps) and 12 s (7 steps) on 16 vCPUs (AMD EPYC).", "r²SCAN relaxation (15 atoms, 3×3×3 k-mesh, 5 steps): 12 s on 4 vCPUs (AMD EPYC).", "r²SCAN single point with band energies, 2 runs (15 atoms, 45 k-points): 8 s (bands at 75 k-points) and 9 s (bands at 115 k-points) on 16 vCPUs (AMD EPYC).", "r²SCAN single point with band energies, 2 runs (15 atoms, 45 k-points, bands at 12 k-points): 11 to 12 s each on 4 vCPUs (AMD EPYC).", "Together these used 16 vCPU-minutes."]}}